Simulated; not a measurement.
{"formula": "Rb2NaAlAs2", "space_group": "Ibam", "property": "electric field gradients and quadrupole couplings", "method": {"name": "r²SCAN+rVV10", "program": "dft", "known_error": "In our tests on 74 crystals, 83 quadrupole couplings of various elements lay typically 10% from the measured ones, and within 25% four times in five, though small ones can be far off."}, "notes": ["The gradients are for atoms at rest. Vzz is the tensor's principal value of largest size. A coupling is the size of eQVzz/h, for the isotope's tabulated quadrupole moment Q (Stone, IAEA, INDC(NDS)-0833, 2021).", "The remaining notes are on the crystal's structure and ground state.", "The gap in r²SCAN+rVV10 is typically 20 to 30% too narrow, by our tests."], "values": {"sites": {"Rb": {"Vzz_1e21_V_per_m2": -2.89, "asymmetry": 0.36, "isotope": "87Rb", "quadrupole_coupling_size_MHz": 9.32, "highest_NQR_line_MHz": 4.76}, "Na": {"Vzz_1e21_V_per_m2": 1.17, "asymmetry": 0.55, "isotope": "23Na", "quadrupole_coupling_size_MHz": 2.94, "highest_NQR_line_MHz": 1.54}, "Al": {"Vzz_1e21_V_per_m2": -0.049, "asymmetry": 0.75, "isotope": "27Al", "quadrupole_coupling_size_MHz": 0.173, "highest_NQR_line_MHz": 0.048}, "As": {"Vzz_1e21_V_per_m2": -7.75, "asymmetry": 0.07, "Vzz_axis": "at 87° to its shortest bond (to Al)", "isotope": "75As", "quadrupole_coupling_size_MHz": 58.3, "highest_NQR_line_MHz": 29.2}}}, "structure": {"cell": {"a": 6.785, "b": 15.429, "c": 6.514}, "sites": [["Rb", "8j", 0.2303, 0.1751, 0], ["Na", "4a", 0, 0, 0.25], ["Al", "4b", 0.5, 0, 0.25], ["As", "8j", 0.2012, 0.4104, 0]], "relaxed_in": "r²SCAN+rVV10", "starting_structure": "a calculated one, made by putting other elements into a structure from the Materials Project or the Crystallography Open Database and relaxing it with the learned potential PET-OMat"}, "ground_state": {"method": "r²SCAN+rVV10", "program": "dft", "energy_above_hull_meV_per_atom": 0, "magnetic_order": "none"}, "notes_on_the_results": {"notes": ["Among the atoms of As, Vzz lies along 2 different directions.", "By Löwdin's projections, As's p orbital along the axis of Vzz holds 1.64 electrons, and the two across it 1.40 each on average. These counts move charge from anions to cations, so they compare only between sites with like neighbours, and to about 0.03 electron. In our tests such counts followed large changes of a gradient, but not always those of about 10%."]}, "run_times": {"this_property": ["r²SCAN+rVV10 single point with electric field gradients (12 atoms, 120 k-points): 42 s on 4 vCPUs (Intel Xeon).", "r²SCAN+rVV10 single point (12 atoms, 120 k-points): 60 s on 4 vCPUs (Intel Xeon).", "Together these used 6.8 vCPU-minutes."]}}